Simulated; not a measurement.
{"formula": "V3MnRu2", "space_group": "P4/mmm", "property": "magnetic moments under pressure", "method": {"name": "r²SCAN, from cells of slightly less and more volume with the shape and atoms relaxed, at 0 K", "program": "dft", "known_error": "In our tests of r²SCAN on three strongly magnetic metals, the net moment's fall with pressure was within 12% of the measured one in two of them, but three times too small in YFe₂, and in 29 crystals whose d ln m/d ln V was 1 or more, another meta-GGA found no magnetic order in half, and typically differed by a factor of two in the rest."}, "notes": ["r²SCAN can give V, Cr or Mn moments that are too large, or that the real metal lacks, and may then make it far too soft. In one test, on ten metals in which a third or more of the atoms were of those elements and had at least 1 μB, three bulk moduli were 24 to 43% below the measured ones, and the rest within 18%.", "The remaining notes are on the crystal's structure and ground state.", "r²SCAN can give a metal moments that are too large, or that the real one lacks, and can choose the wrong order."], "values": {"log_moment_slope_with_log_volume": 3.72, "hydrostatic_bulk_modulus_GPa": 169}, "structure": {"cell": {"a": 2.986, "c": 8.942}, "sites": [["V", "1a", 0, 0, 0], ["V", "2g", 0, 0, 0.3385], ["Mn", "1d", 0.5, 0.5, 0.5], ["Ru", "2h", 0.5, 0.5, 0.1674]], "relaxed_in": "r²SCAN", "starting_structure": "a calculated one from the Alexandria database"}, "ground_state": {"method": "r²SCAN", "program": "dft", "energy_above_hull_meV_per_atom": 48, "magnetic_order": "ferrimagnetic"}, "notes_on_the_results": {"notes": ["With 2% less and more volume (steps of 0.02 in ln V), and the shape and atoms relaxed, in the same magnetic order, the pressure changes by +3.53 and −3.23 GPa, which is a bulk modulus of 169 GPa. Each 1% of volume changes a by 0.33% and c by 0.35%.", "The integral of the spin density's size, which is 1.24 μB per atom, changes by −7.70% when squeezed and by +7.18% when stretched, so d ln m/d ln V is 3.72. The net moment changes by −0.011 and +0.017 μB per formula unit."]}, "run_times": {"this_property": ["r²SCAN relaxation in a fixed cell, 5 runs (6 atoms, 1,152 k-points, spin-polarised): from 18 s to 36 s (both of those: 3 steps) on 16 vCPUs, summing to 2.0 min."]}}